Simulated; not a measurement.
{"material": "amorphous Al₀.₆Si₀.₄O₁.₀₃N₀.₄₄ on InP", "family": "amorphous insulators on silicon, germanium and other cubic channels", "design": {"channel": "InP", "host": "Al", "guest": "Si", "share": 0.4, "nitrogen": 0.3}, "what": "band alignment of amorphous Al₀.₆Si₀.₄O₁.₀₃N₀.₄₄ and InP(001), as the mean of 10 stacks", "method": "A stack is periodic, with two abrupt interfaces on InP(001), and has no native oxide, interlayer, hydrogen or fixed charge. Both of the channel's faces end in In. The insulator has just enough extra anions to take the electrons of the faces' cut bonds. The insulator was melted and quenched between the faces by the learned potential PET-MAD, with every mass set to 25 u, under restraints that keep the channel whole, its back bonds free of anions, the anions apart and the film unpolarised. Then r²SCAN relaxed it for up to about eight steps at one k-point, with the channel's inner planes held, and lined up the two sides by the potentials at their atoms. The insulator's edges are medians over 6 cells of the glass alone, which PET-MAD quenched and r²SCAN relaxed. They are from PBE0 with 1/ε∞ of exact exchange, in one snapshot of PET-MAD's zero-point and 300 K vibrations. The channel's edges are HSE06's at r²SCAN's lattice, with the valence edge raised as spin–orbit coupling raises r²SCAN's. The code is our DFT code, but for the channel's lattice and spin–orbit shift and the glass's ε∞, which are VASP's. The optical permittivity is from r²SCAN in VASP.", "check_against_measurements": {"summary": "This method failed its check, against internal photoemission from one group on 12 channels and photoemission from seven groups on silicon. Between channels, a change in the insulator's conduction edge over the channel's valence edge was 0.68 eV off (root mean square), where 0.5 was allowed and predicting no change gives 0.70. A change of insulator was 0.69 eV off for electrons, against 0.64, and 0.87 for holes, against 0.92. Without silica, both were about twice as far off as predicting no change. Against internal photoemission, the conduction edges of insulators other than silica lay 0.5 eV too low on silicon, on average, and 0.5 eV too high on germanium. Barriers for holes were 0.7 eV too high on average, and Al₂O₃'s and HfO₂'s on silicon 0.9 to 2.3 eV too high. Nine of the alloy channels weren't compared, SiGe among them. The channel's gap, which the barrier for electrons subtracts, is unchecked, as are the density, the permittivity and the bonds.", "properties": {}}, "caveats": ["The potential feels no long-range field, and it sets where the ions near the interface end up, and so the interface's dipole. Melting eight pairs again in r²SCAN moved their mean barriers by up to 0.7 eV, and the standard errors leave that out.", "A stack has a gap if r²SCAN gives it over 0.3 eV at its one k-point. The others are averaged in, and the mean is unsound if they are the majority.", "By our own rule, a cell is partly crystallised if its cations' strongest Bragg peak is over half a perfect crystal's. Glassy ones have 0.15 to 0.4 of it, and some lie between.", "The hybrid's gaps of these glasses can miss those of real films by about 2 eV either way. Silica's is 9.9 eV against a measured 8.9 (Afanas'ev and Stesmans, 2000)."], "against_photoemission": "This very pair wasn't compared. In the check's Al₂O₃ on InP, the insulator's conduction edge over the channel's valence edge is within 0.1 eV of one group's measured value, and the barrier for holes is 1.08 eV above what follows from that group's gap of the insulator. Nitrogen moves the valence edge, and this design may miss by another amount.", "percent_of_stacks_with_a_gap": 80.0, "channel_gap_ev": 1.329, "values": {"electron_barrier_ev": 3.11, "hole_barrier_ev": 1.859, "insulator_gap_ev": 6.298, "density_g_cm3": 2.577, "optical_permittivity": 2.729}, "standard_errors_of_sampling": {"electron_barrier_ev": 0.139, "hole_barrier_ev": 0.16, "insulator_gap_ev": 0.182, "density_g_cm3": 0.04, "optical_permittivity": 0.037}, "standard_deviation_between_stacks_ev": 0.285, "with_the_glass_edges_from": {"r2scan": {"electron_barrier_ev": 2.294, "hole_barrier_ev": 0.162}, "hse06": {"electron_barrier_ev": 2.524, "hole_barrier_ev": 0.857}, "dielectric_dependent_pbe0_at_rest": {"electron_barrier_ev": 3.229, "hole_barrier_ev": 1.95}}, "partly_crystallised_but_counted_with_the_rest": {"stacks": "0 of 10", "cells_of_the_glass": "0 of 6"}, "definitions": "The barrier for holes is the channel's valence edge less the insulator's, and that for electrons is the insulator's conduction edge less the channel's. By our own rule, the glass's valence edge passes over one filled level for every 20 anions, which in oxides usually puts it 0.2 to 0.7 eV under the highest, and with nitrogen can put it further. Its conduction edge passes over up to as many empty levels that are spread over fewer than ten atoms.", "run_times": ["r²SCAN and HSE06 on the channel's crystal in our DFT code (8 atoms): 28 s on 16 vCPUs (AMD EPYC).", "melt, quench and vibrations of the glass with PET-MAD, 6 runs (124 atoms): 3,126 to 3,215 s each on 4 vCPUs (AMD EPYC).", "r²SCAN relaxation of the glass in our DFT code, 6 runs (124 atoms): 217 to 723 s each on 16 vCPUs (AMD EPYC).", "levels of the glass in our DFT code, once with HSE06 and twice with dielectric-dependent PBE0, 6 runs (124 atoms): 172 to 326 s each on 16 vCPUs (AMD EPYC, Intel Xeon).", "melt and quench of the insulator on the channel with PET-MAD, 10 runs (272 atoms): 812 to 1,761 s each on 16 vCPUs (AMD EPYC, Intel Xeon).", "r²SCAN relaxation of the stack in our DFT code, 10 runs (272 atoms): 129 to 688 s each on 16 vCPUs (AMD EPYC, Intel Xeon)."]}